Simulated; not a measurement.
{"formula": "Ba4LaSn3O12", "space_group": "Im-3m", "property": "relaxed structure and formation energy", "method": {"name": "r²SCAN", "program": "dft", "known_error": "On oxides and halides in our tests, it missed measured formation enthalpies by 0.07 eV per atom and volumes by 1% on average. Its competing phases and elements may have used any of our builds. Put on one zero, their energies agreed within 0.13 meV per atom in nine of ten, but about one magnetic run in fifty ended in another state."}, "notes": ["A learned potential took the relaxation's first steps, and DFT finished it. No distortion of lower symmetry was looked for, except any that an order of spins or orbitals brings, so the crystal may be unstable against one.", "The values with spin–orbit coupling rest on a further run, with no atom moved and the spins started along c. All the others leave it out.", "The hull is built from a list of measured and predicted phases of these elements, in the same method. Most of those were relaxed by a learned potential and then loosely by DFT, which in a few left the potential's cell as it was.", "The states at the Fermi level are averaged over about 0.1 eV.", "A label such as O1 counts that element's sites, in the structure's order.", "Our list of phases has no other structure of this formula, so none was compared.", "Without a U, r²SCAN can turn an insulating oxide or halide with moments into a metal.", "r²SCAN can give a metal moments that are too large, or that the real one lacks, and can choose the wrong order."], "caution": "Some of these results are doubtful; see the notes after them.", "structure": {"cell": {"a": 8.538}, "sites": [["Ba", "8c", 0.25, 0.25, 0.25], ["La", "2a", 0, 0, 0], ["Sn", "6b", 0, 0.5, 0.5], ["O", "12d", 0.25, 0, 0.5], ["O", "12e", 0.2692, 0, 0]], "relaxed_in": "r²SCAN", "before_relaxation": {"source": "a calculated one from the Alexandria database", "space_group": "Im-3m", "cell": {"a": 8.634}, "sites": [["Ba", "8c", 0.25, 0.25, 0.25], ["La", "2a", 0, 0, 0], ["Sn", "6b", 0, 0.5, 0.5], ["O", "12d", 0.25, 0, 0.5], ["O", "12e", 0.2678, 0, 0]]}}, "values": {"formation_energy_eV_per_atom": -2.544, "energy_above_hull_meV_per_atom": 74, "cohesive_energy_eV_per_atom": 5.34, "band_gap_eV": 0.0, "states_at_fermi_level_per_eV_per_atom": 0.46, "unenhanced_sommerfeld_coefficient_mJ_per_K2_per_mol_of_atoms": 1.09, "density_g_per_cm3": 6.6, "volume_Å3_per_atom": 15.56, "magnetic_order": "ferromagnetic", "kind_of_order_is_decided_in_this_method": false, "net_moment_μB_per_formula_unit": 1.0, "formation_energy_with_spin_orbit_eV_per_atom": -2.541, "band_gap_with_spin_orbit_eV": 0.0, "states_at_fermi_level_with_spin_orbit_per_eV_per_atom": 0.47, "dimensions_of_bonding": 3, "is_polar": false, "nearest_neighbours_Å": {"Sn–O": 1.97, "La–O": 2.3, "Ba–O": 3.02}, "neighbours": {"Ba": "12 O at 3.02 Å [BaO₁₂ cuboctahedron]", "La": "6 O at 2.30 Å [LaO₆ octahedron]", "Sn": "6 O (2 at 1.97 and 4 at 2.13 Å) [SnO₆ octahedron]", "O1": "2 Sn at 2.13 Å (180° apart) and 4 Ba at 3.02 Å", "O2": "1 Sn at 1.97 Å, 1 La at 2.30 Å and 4 Ba at 3.02 Å"}, "shortest_distances_of_other_pairs_Å": {"Ba–La": 3.7, "Ba–Sn": 3.7}, "lowest_mixture_of_other_formulas": [{"formula": "Ba4Sn3O10", "space_group": "I4/mmm", "share_of_atoms": 0.85, "formation_energy_eV_per_atom": -2.526, "structure_is_by_analogy": true}, {"formula": "La2O2(O2)", "space_group": "C2/m", "share_of_atoms": 0.15, "formation_energy_eV_per_atom": -3.141, "structure_is_by_analogy": true}], "energy_above_that_mixture_meV_per_atom": 74}, "notes_on_the_results": {"notes": ["Through its 12 O, Ba shares faces with 6 Ba, 2 La and 6 Sn, and corners with 12 Ba. Through its 6 O, La shares faces with 8 Ba, and corners with 6 Sn. Through its 6 O, Sn shares faces with 8 Ba, and corners with 2 La and 4 Sn (Sn–O–Sn 180°).", "The formation energy is relative to bcc Ba, double hcp La, grey Sn and O₂ molecules.", "The magnetic order is undecided, since a rougher run with opposed spins, which are slight within the atomic spheres, ended near or below parallel spins and wasn't followed up.", "Its Fermi level lies about 0.1 eV below a gap of about 3.7 eV, with 1 hole between them for every 20 atoms. A functional without exact exchange, or a high symmetry, can spread out a carrier that the real crystal traps."]}, "run_times": {"relaxation_and_ground_state": ["The learned potential PET-MAD, first guess at the structure, which DFT may not use (20 atoms): 14 s on 4 vCPUs (AMD EPYC).", "r²SCAN single point, 7 runs (20 atoms): from 8 s (4×4×4 k-mesh, light settings) to 38 s (4×4×4 k-mesh, spin-polarised, light settings) on 4 vCPUs (AMD EPYC), summing to 2.1 min.", "r²SCAN single point, 4 runs (spin-polarised): from 10 s (40 atoms, 32 k-points, light settings) to 17 s (20 atoms, 7×7×7 k-mesh) on 16 vCPUs, summing to 49 s.", "r²SCAN relaxation (20 atoms, 5×5×5 k-mesh, spin-polarised, 5 steps): 13 s on 16 vCPUs (AMD EPYC).", "r²SCAN single point with band energies, 2 runs (20 atoms, 7×7×7 k-mesh, spin-polarised): 13 s (bands at 11 k-points) and 23 s (bands at 47 k-points) on 16 vCPUs (AMD EPYC).", "r²SCAN single point with density of states (20 atoms, 4×4×4 k-mesh, 8×8×8 k-mesh for the density of states, spin-polarised): 14 s on 16 vCPUs (AMD EPYC).", "r²SCAN+SOC single point with density of states (20 atoms, 4×4×4 k-mesh, 8×8×8 k-mesh for the density of states): 46 s on 16 vCPUs (AMD EPYC).", "Together these used 51 vCPU-minutes."]}}